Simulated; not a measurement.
{"formula": "NaAsS2", "space_group": "P2_1/c", "property": "Bader charges", "method": {"name": "r²SCAN, with Bader's analysis of the density", "program": "our DFT code", "known_error": "In our tests on over 100 crystals, our DFT code's and VASP's mean charges of an element differed by 0.01 e in the median, and by about 0.3 e at most, in perchlorates, where our DFT code's match a calculation with all the electrons."}, "notes": ["Sites are numbered by element in the order of the structure's list, and are given only where an element's atoms differ by 0.05 e or more.", "A Bader charge is not an oxidation state: in a salt it's usually smaller, and in an alloy it also counts how the atoms share the space.", "Our own script averages the atoms' charges, and gives any maximum of the density on a bond between two like atoms of a non-metal or metalloid to those atoms.", "The remaining notes are on the crystal's structure and ground state.", "The gap in r²SCAN is typically 20 to 30% too narrow, by our tests."], "values": {"mean_charges_e": {"Na": 0.87, "As": 0.86, "S": -0.86}, "charges_of_unlike_sites_e": {"S1": -0.98, "S2": -0.75}, "mean_basin_volumes_Å3": {"Na": 9.6, "As": 21.4, "S": 31.8}}, "structure": {"cell": {"a": 5.855, "b": 11.526, "c": 5.608, "beta": 90.65}, "sites": [["Na", "4e", -0.0013, 0.1248, 0.2631], ["As", "4e", 0.4423, 0.1444, 0.7499], ["S", "4e", 0.0725, 0.1258, 0.7644], ["S", "4e", 0.4942, 0.6606, 0.1605]], "relaxed_in": "r²SCAN", "starting_structure": "a measured one from the Crystallography Open Database"}, "ground_state": {"method": "r²SCAN", "program": "our DFT code", "energy_above_hull_meV_per_atom": 0, "magnetic_order": "none"}, "run_times": {"this_property": ["Our DFT code, r²SCAN single point with Bader charges (16 atoms, 100 k-points): 12 s on 16 vCPUs (AMD EPYC)."]}}